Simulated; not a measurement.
{"formula": "PrFe4P12", "space_group": "Im-3", "property": "relaxed structure and ground state", "method": {"name": "vdW-DF-cx", "program": "VASP 6.6.1", "in_general": "The crystal is relaxed with density functional theory in VASP, a plane-wave PAW code, using vdW-DF-cx, a nonlocal van der Waals functional, with spin. DFT starts from a learned potential's guess (PET-MAD or PET-OMat) where that lies near the starting structure, and from the starting structure too where the guess goes far. A few collinear magnetic orders are tried wherever a moment survives, and the relaxation keeps the starting symmetry unless such an order lowers it. All this is at 0 K, for perfectly ordered crystals, without zero-point energy, spin–orbit coupling or a Hubbard U. VASP gives the energies, forces and stresses, and our own optimiser moves the atoms and the cell, with the stress corrected for the finite cutoff.", "caveats": ["Holding 4f in the core can leave false steps in formation energy against La and Lu, which keep it in the valence. We haven't measured them in vdW-DF-cx. A frozen 4f shell overstates the lanthanides' contraction. In our r²SCAN tests against measured cells, insulators' volumes were typically 2% too large with Pr or Nd and 1 to 2% too small with Dy to Tm, against 0.5% too large with Y, La or Lu.", "Our PAW files hold the 4f electrons of Pr in the core, as those of a trivalent ion, so its 4f moments and levels are left out unless a method treats that shell by name."]}, "notes": ["Pr is calculated as trivalent, with its 4f electrons held in the core, so their moment and levels are left out.", "Holding 4f in the core can leave false steps in formation energy against La and Lu, which keep it in the valence. We haven't measured them in vdW-DF-cx. A frozen 4f shell overstates the lanthanides' contraction. In our r²SCAN tests against measured cells, insulators' volumes were typically 2% too large with Pr or Nd and 1 to 2% too small with Dy to Tm, against 0.5% too large with Y, La or Lu."], "structure": {"cell": {"a": 7.769}, "sites": [["Pr", "2a", 0, 0, 0], ["Fe", "8c", 0.25, 0.25, 0.25], ["P", "24g", 0, 0.1526, 0.3526]], "relaxed_in": "vdW-DF-cx", "starting_structure": "a measured one from the Crystallography Open Database", "before_relaxation": {"space_group": "Im-3", "cell": {"a": 7.813}, "sites": [["Pr", "2a", 0, 0, 0], ["Fe", "8c", 0.25, 0.25, 0.25], ["P", "24g", 0, 0.1508, 0.3521]]}}, "values": {"volume_Å3_per_atom": 13.79, "density_g_per_cm3": 5.21, "formation_energy_eV_per_atom": -0.704, "band_gap_eV": 0.0, "magnetic_order_without_4f_moments": "none"}, "measured": ["Measured at an unlisted temperature: a = 7.813 Å (Journal of Alloys and Compounds 323, 516, 2001; COD 1526596). The relaxed volume is 1.7% smaller. In the measured cell, the relaxed fractional coordinates put every atom within 0.02 Å of its measured place."], "notes_on_the_results": {"notes": ["Relaxed PrFe₄P₁₂: space group Im-3, 17 atoms in the primitive cell, 13.79 Å³ per atom, 5.21 g/cm³", "Neighbours: Pr has 12 P at 2.99 Å and 8 Fe at 3.36 Å [distorted PrP₁₂ icosahedron]. Fe has 6 P at 2.23 Å and 2 Pr at 3.36 Å [FeP₆ octahedron, angles 82 to 98°]. P has 2 Fe at 2.23 Å, 2 P at 2.29 and 2.37 Å and 1 Pr at 2.99 Å. The shortest Fe–Fe distance is 3.88 Å.", "Formation energy: −0.704 eV per atom, from double hcp Pr (space group P6_3/mmc), ferromagnetic bcc Fe (space group Im-3m) and black P (space group Cmce; measured enthalpies start from red P or else from white P, which lies higher).", "Magnetism: no moments. No lower state came from starting with parallel or opposed spins. Pr's 4f moment is left out, since its 4f electrons are held in the core.", "Band gap (vdW-DF-cx): none, so it is a metal. The density of states at the Fermi level, averaged over about 0.1 eV, is 0.39 per eV per atom."]}, "run_times": {"this_calculation": ["VASP, vdW-DF-cx single point, 10 runs: from 43 s (17 atoms, 3×3×3 k-mesh, spin-polarised, light settings) to 5.9 min (34 atoms, 54 k-points, spin-polarised, light settings) on 32 vCPUs, summing to 23 min.", "The learned potential PET-OMat, finite-difference Hessian to precondition DFT's relaxation (17 atoms): 9 s on 4 vCPUs (AMD EPYC).", "VASP, vdW-DF-cx relaxation (17 atoms, 5×5×5 k-mesh, 3 steps): 3.0 min on 32 vCPUs (Intel Xeon).", "VASP, vdW-DF-cx single point with band energies (17 atoms, 6×6×6 k-mesh, bands at 35 k-points): 3.7 min on 32 vCPUs (Intel Xeon).", "Together these used 16 vCPU-hours."]}}